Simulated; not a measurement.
{"formula": "Ca2AgF6", "space_group": "P-1", "property": "electronic permittivity and Born charges", "method": {"name": "HSE06 perturbation theory, with the ions held, on the structure from r²SCAN, in its magnetic order", "program": "dft", "known_error": "In our tests of HSE06 on 15 magnetic insulators, beside four in which it gave no value or didn't finish, the electronic permittivity was typically 6% from the measured one, and no crystal's mean error was much over 10%, except in two compounds of Eu, whose values were 20 and 51% too high, but no tested crystal had a moment on a 4d or 5d metal."}, "notes": ["The indices and the reflectance, at normal incidence, hold well below the gap and above the vibrations, and the polarisability is by Clausius and Mossotti's relation. A single permittivity is a mean over directions, and the single index and the reflectance follow from the mean electronic permittivity. The principal indices are listed lowest first, and the birefringence is their spread.", "Tensors have x along a and y in the plane of a and b, and a Born tensor is that of the atom at its site's listed position, with a row for each direction of the field. An element's sites are numbered in the structure's order.", "The structure's stability wasn't tested in HSE06.", "The remaining notes are on the crystal's structure and ground state.", "r²SCAN can choose the wrong magnetic order, or give one to a crystal that really has none."], "caution": "Some of these results are doubtful; see the notes after them.", "values": {"electronic_permittivity": 2.47, "refractive_index": 1.57, "principal_refractive_indices": [1.475, 1.578, 1.658], "birefringence": 0.183, "reflectance_below_the_gap": 0.049, "electronic_polarisability_Å3_per_formula_unit": 9.61, "electronic_permittivity_tensor": [[2.47, 0.23, 0.01], [0.23, 2.46, -0.18], [0.01, -0.18, 2.48]], "born_charges_e": [{"site": "Ag", "mean": 2.26, "tensor": [[2.28, 0.43, -0.07], [0.55, 2.21, -0.35], [-0.05, -0.36, 2.28]]}, {"site": "Ca", "mean": 2.42, "tensor": [[2.38, 0.14, -0.02], [0.02, 2.46, -0.11], [-0.03, -0.08, 2.43]]}, {"site": "F1", "mean": -1.2, "tensor": [[-1.32, 0.01, -0.02], [0, -1.18, 0.01], [0, 0.08, -1.1]]}, {"site": "F2", "mean": -1.18, "tensor": [[-0.91, 0.03, 0.04], [0.02, -1.09, 0.29], [0.01, 0.19, -1.52]]}, {"site": "F3", "mean": -1.18, "tensor": [[-1.29, -0.4, 0.04], [-0.32, -1.28, -0.01], [0.04, -0.01, -0.95]]}]}, "structure": {"cell": {"a": 3.901, "b": 5.453, "c": 6.442, "alpha": 108.82, "beta": 106.23, "gamma": 94.37}, "sites": [["Ag", "1a", 0, 0, 0], ["Ca", "2i", 0.3256, 0.3341, 0.6652], ["F", "2i", 0.1615, 0.4628, 0.3456], ["F", "2i", 0.1889, 0.9513, 0.3291], ["F", "2i", 0.4539, 0.2563, 0.0134]], "relaxed_in": "r²SCAN", "starting_structure": "a calculated one from the Alexandria database"}, "ground_state": {"method": "r²SCAN", "program": "dft", "energy_above_hull_meV_per_atom": 39, "magnetic_order": "ferromagnetic"}, "notes_on_the_results": {"notes": ["Where the gap without exact exchange is narrow or closed, as it is here, HSE06's electronic permittivity can be far off.", "The remaining notes are on the crystal's structure and ground state.", "The crystal's relaxation began in space group Immm with 9 atoms in the primitive cell, and didn't keep that symmetry.", "Without a U, the gap in r²SCAN of a compound with moments on an open d shell can be several times too narrow."]}, "run_times": {"this_property": ["HSE06 single point (9 atoms, 80 k-points, spin-polarised): 66 s on 16 vCPUs (Intel Xeon).", "HSE06 DFPT permittivity and Born charges with their ground state (9 atoms, 80 k-points, further k-points of its own for the field's response, spin-polarised): 6.4 min on 32 vCPUs (Intel Xeon).", "Together these used 3.7 vCPU-hours."]}}